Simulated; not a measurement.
{"film": "amorphous In–Ga oxide (In:Ga = 2:1)", "defect": "one added H", "method": "Plane-wave PAW DFT in VASP 6.6.1, with the potentials In_d, Ga_d_GW, Zn, O and H, at 450 eV, in a periodic amorphous cell of about 72 metal atoms, made self-consistent at the one k-point (¼, ¼, ¼). Each run begins with a rough one in PBEsol, which in a charged cell gives a BRMIX warning, as it starts from neutral atoms. Every run is a single point at a structure that r²SCAN relaxed in our DFT code, in a cell that a learned potential had quenched. A defect's structure is a minimum from a search about one site. It needn't be the lowest there, nor its charge the stable one. The cell has one defect for about 100 O, and a uniform background cancels any charge. Its O are matched to the perfect film's by the least movement, which also names any vacant site, and a distance from the defect is from the nearest of that site and its H. The O K edge is the absorption of X-rays by one O's 1s electron, in the dipole approximation, as the mean of three polarisations. The cell is made self-consistent, without spin, with a whole 1s electron or half of one taken from that O and from the cell, in the meta-GGA r²SCAN or LAK. With that density held, the empty levels are found at four special k-points. A line's energy is its level, plus the cost in total energy of the whole hole in the same functional, plus one constant for each method, which puts crystalline ZnO's highest peak at 537.6 eV, the median of seven published spectra, which span 1.1 eV. Lines are Gaussians, 1 eV wide at half height, and there are no vibrations or excitations of a second electron. Everything is for 528 to 548 eV. The edge is where the cross-section first reaches 0.25 Mb, the mean energy is weighted by it, and a peak is a maximum that stands out by 3% of the highest. An initial-state shift is the depth of r²SCAN's 1s level with no hole, less the mean in the perfect cell. For that, the levels of the half of the atoms that lie furthest from the defect are aligned with the perfect cell's. The O is the hydroxyl's, or at a vacancy the one within 4 Å whose level the vacancy changes most, up or down. It's compared with the O at the same site of the perfect film. A film's spectrum would be the mean over all its O. The initial-state shifts aren't corrected for the charged defect's periodic images or background. In, Ga and Zn count as bonded to O within 2.65, 2.35 and 2.5 Å, and to H within 2.45, 2.2 and 2.25, and H to O within 1.3.", "film's_making": "The film is modelled by 8 cubic, periodic and stoichiometric cells of 180 atoms, with no surface and no hydrogen of their own. A learned potential cooled each from a melt, at 10 K/ps from 1,900 to 700 K, at no pressure. r²SCAN relaxed the cells to zero pressure, though a cube keeps a shear stress of about 1 GPa, and aged them: it put a vacancy (neutral, and +2) or a proton at each O, or a hydride beside each metal atom, relaxed, undid that and relaxed again, and kept any form that was over 0.04 eV lower with no O–O or metal–metal bond. A wider search can still find lower ones. A sputtered or ALD film isn't made so, and its structure may differ.", "known_errors": "At three sites in r²SCAN with a whole hole, a 3×3×3 mesh in place of the four k-points changed the cross-section by 1% on average, and moved the edge and peaks by at most 0.1 eV, though a faint peak can come or go. No larger cell was tried, and no second code has repeated a spectrum.", "lab_check": "Six measured peaks of crystalline β-Ga₂O₃, In₂O₃ and Mg(OH)₂ were compared with our nearest ones. On the scale that we had fixed beforehand, from the highest peaks of ZnO and MgO, r²SCAN's with a whole hole were 1.0 eV off on average, or 30% of the peaks' spacing, which misses our bar of 15%. That matched different peaks of MgO, so after seeing the spectra we set the scale here on ZnO alone. On it the miss is 0.5 eV (15%) with a whole hole in either functional, which is no fresh test. Half a hole does as well on the oxides, but gives no separate first peak in the hydroxide. The heights weren't checked, and we found no measured spectrum of a film like these or of a defect.", "series": "O K edges: added H atoms in amorphous In–Ga oxide (In:Ga = 2:1)", "cell": {"name": "cell 2, site 110", "atoms_with_no_defect": "In48 Ga24 O108", "side_Å": 13.15, "film's_density_g/cm³": 6.44}, "charge": "+1", "hydrogen_is": "a hydroxyl", "atoms_within_4_Å_of_the_defect_or_described_below,_by_their_numbers_in_this_cell,_xyz_in_Å": "H 180: 0.00 0.00 0.00; O 172: 0.83 0.44 0.31; O 110: -1.67 -0.29 -0.78; O 115: 1.35 -1.53 -1.26; O 136: -0.33 -2.17 1.06; In 25: 0.05 1.84 1.68; In 7: 1.86 0.51 -1.69; Ga 67: -1.58 1.32 -1.62; In 29: 1.98 -1.48 0.90; O 144: -0.02 0.75 -2.56; In 26: -0.59 -1.55 -2.19; O 86: -1.74 0.80 1.98; In 36: -2.33 -1.23 0.96; O 102: -2.02 2.44 -0.21; O 138: 1.04 3.43 0.71; O 127: -1.57 -3.06 -1.22; O 164: 3.08 -0.10 2.16; O 119: 0.09 -0.62 3.75; Ga 65: -3.21 1.76 1.20; O 82: 3.81 0.28 -0.79; Ga 56: -0.56 -3.87 0.23", "O": "atom 172", "is": "a hydroxyl's O", "neighbours_(and_how_many_O_each_metal_has)": "In at 2.11 Å (5 O), In at 2.25 Å (5 O), In at 2.31 Å (6 O); H at 0.989 Å", "from_the_defect_Å": 0.99, "in_the_perfect_film": "In at 2.02 Å (6 O), In at 2.07 Å (5 O), In at 2.14 Å (6 O)", "moved_from_there_Å": 0.28, "initial-state_shift_in_r²SCAN_eV": 1.32, "of_which_the_change_from_the_perfect_film_eV": 1.77, "absorption_in_the_perfect_film": {"cross-section_in_Mb_at_every_0.5_eV_from_528_eV": {"r²SCAN, whole hole": "0.00 0.00 0.00 0.00 0.01 0.03 0.11 0.30 0.71 1.19 1.17 0.77 0.46 0.35 0.39 0.51 0.58 0.65 0.70 0.67 0.61 0.58 0.58 0.55 0.60 0.63 0.57 0.53 0.48 0.43 0.38 0.32 0.30 0.30 0.30 0.34 0.39 0.41 0.40 0.41 0.42", "r²SCAN, half a hole": "0.00 0.00 0.00 0.01 0.03 0.07 0.14 0.30 0.64 1.15 1.31 0.93 0.58 0.48 0.52 0.57 0.63 0.73 0.79 0.75 0.70 0.70 0.66 0.68 0.75 0.76 0.72 0.67 0.62 0.54 0.45 0.39 0.36 0.34 0.36 0.42 0.45 0.43 0.44 0.46 0.48", "LAK, whole hole": "0.00 0.00 0.00 0.00 0.01 0.04 0.13 0.34 0.76 1.17 1.10 0.73 0.45 0.35 0.40 0.51 0.57 0.65 0.68 0.63 0.57 0.56 0.56 0.52 0.56 0.60 0.55 0.52 0.47 0.42 0.36 0.31 0.29 0.30 0.31 0.35 0.40 0.42 0.40 0.40 0.42"}, "peaks_in_eV_(and_Mb)": {"r²SCAN, whole hole": "532.7 (1.26), 537.0 (0.70), 540.4 (0.63)", "r²SCAN, half a hole": "532.8 (1.33), 537.0 (0.79), 540.3 (0.77)", "LAK, whole hole": "532.7 (1.21), 536.9 (0.68), 540.4 (0.60)"}, "edge_eV": {"r²SCAN, whole hole": 531.41, "r²SCAN, half a hole": 531.39, "LAK, whole hole": 531.34}, "mean_energy_eV": {"r²SCAN, whole hole": 538.47, "r²SCAN, half a hole": 538.58, "LAK, whole hole": 538.46}}, "absorption_with_the_defect": {"cross-section_in_Mb_at_every_0.5_eV_from_528_eV": {"r²SCAN, whole hole": "0.00 0.00 0.00 0.00 0.00 0.00 0.00 0.00 0.00 0.01 0.06 0.20 0.57 1.04 1.01 0.71 0.63 0.82 1.30 1.46 1.17 0.94 0.80 0.78 0.82 0.74 0.64 0.58 0.55 0.52 0.43 0.37 0.36 0.35 0.34 0.29 0.27 0.29 0.31 0.33 0.36", "r²SCAN, half a hole": "0.00 0.00 0.00 0.00 0.00 0.00 0.00 0.00 0.01 0.04 0.09 0.23 0.56 0.99 1.04 0.73 0.47 0.42 0.56 0.82 1.05 1.20 1.18 1.22 1.24 1.13 0.97 0.87 0.85 0.75 0.61 0.52 0.49 0.46 0.38 0.33 0.34 0.34 0.35 0.38 0.41", "LAK, whole hole": "0.00 0.00 0.00 0.00 0.00 0.00 0.00 0.00 0.00 0.01 0.05 0.17 0.50 0.97 1.04 0.76 0.69 0.88 1.29 1.41 1.15 0.95 0.80 0.71 0.75 0.72 0.63 0.56 0.52 0.52 0.45 0.37 0.36 0.36 0.34 0.30 0.28 0.29 0.31 0.32 0.35"}, "peaks_in_eV_(and_Mb)": {"r²SCAN, whole hole": "534.7 (1.10), 537.3 (1.48), 539.9 (0.82)", "r²SCAN, half a hole": "534.8 (1.08), 539.8 (1.25)", "LAK, whole hole": "534.8 (1.08), 537.3 (1.43), 540.1 (0.76)"}, "edge_eV": {"r²SCAN, whole hole": 533.6, "r²SCAN, half a hole": 533.55, "LAK, whole hole": 533.67}, "mean_energy_eV": {"r²SCAN, whole hole": 539.25, "r²SCAN, half a hole": 539.83, "LAK, whole hole": 539.27}}, "change_from_the_perfect_film_eV": {"edge": {"r²SCAN, whole hole": 2.19, "r²SCAN, half a hole": 2.16, "LAK, whole hole": 2.32}, "mean energy": {"r²SCAN, whole hole": 0.78, "r²SCAN, half a hole": 1.25, "LAK, whole hole": 0.81}}, "run_times": ["r²SCAN ground state, with core levels and field gradients, in VASP, 2 runs (180 to 181 atoms): 810 to 943 s each on 16 vCPUs (AMD EPYC, Intel Xeon).", "r²SCAN single point with a core hole, and its absorption at that density, in VASP, 2 runs (180 to 181 atoms): 2,450 to 3,416 s each on 16 vCPUs (AMD EPYC, Intel Xeon).", "r²SCAN single point with half a core hole, and its absorption at that density, in VASP, 2 runs (180 to 181 atoms): 2,246 to 2,800 s each on 16 vCPUs (Intel Xeon).", "LAK single point with a core hole, and its absorption at that density, in VASP, 2 runs (180 to 181 atoms): 2,551 to 2,609 s each on 16 vCPUs (AMD EPYC, Intel Xeon).", "LAK ground state, with core levels and field gradients, in VASP, 2 runs (180 to 181 atoms): 890 to 1,012 s each on 16 vCPUs (Intel Xeon)."]}